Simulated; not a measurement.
{"material": "amorphous SiO₂/largely crystalline HfO₂ with an oxide layer of 75% Zr and 25% Pr", "family": "dipole layers between amorphous silica and largely crystalline hafnia", "design": {"dopant": "Pr", "codopant": "Zr", "share": 75}, "added_cations_1e14_per_cm2": {"Pr": 1.81, "Zr": 5.44}, "method": "Learned potentials made this structure. NEP89 quenched the two films, and PET-MAD relaxed them, and then, with every mass set to 25 u, melted the middle of the stack at 5000 K, held it at 3200 K for 4.5 ps, cooled it to 1400 K in 9 ps and then to 100 K, and relaxed it. r²SCAN in our DFT code at 500 eV (PAW, Γ point, dipole correction) then relaxed it for up to 12 steps, towards 0.12 eV/Å. Atoms tagged 0 stayed where the potentials put them, and those tagged 2 moved as one body. The undoped stacks' and crystalline oxides' values were calculated beforehand in our DFT code, with the same PAW files. A threshold shift is the vacuum step of a blank, which is the same stack with a layer of HfO₂, less this stack's. The learned potential is poor for open 4f shells, so it melted La in place of Pr, and only the DFT relaxation tells the two apart. There Pr is trivalent, with its 4f electrons held in the core, so their levels are left out of the gap.", "check_against_measurements": "This method missed its check: for six elements, differences between mean shifts were 0.32 V off, where 0.25 was allowed and predicting no change gives 0.44. That supports a large change's direction, and not its size. The other quantities are unchecked. No measured shift was compared for Pr. No measured shift was compared for Zr.", "limits": "There is no silicon channel, gate metal or fixed charge, and the layer was put at the interface by hand. The potentials have no explicit long-range electrostatics. PET-MAD's energies favour large dipoles more than r²SCAN's do, so it probably exaggerates differences between layers. The slab's free faces can set its gap. The melt's height is fixed by an assumed volume for each oxide, which the added thickness mostly repeats.", "note": "This is one small glass. Its step scatters from glass to glass by 0.6 to 1.2 V, depending on the layer, so only the mean of many is a prediction. A state's shares are as our DFT code divides it among the atoms, and another division would give other shares.", "caution": "Some of these results are doubtful; see the notes after them.", "zero_of_the_shifts": "The blank only adds HfO₂ to HfO₂, which should shift nothing, yet its vacuum step lies 0.26 ± 0.05 V from that of the stack with no layer, for an unknown cause. So the zero of these shifts is unsure by about that much, and those from the blank were mostly more negative than the measured ones.", "threshold_shift_of_all_cells_V": {"mean": -0.261, "standard_error": 0.068, "cells": 128, "mean_from_the_stack_with_no_layer": 0.004}, "r2SCAN": {"vacuum_step_hafnia_less_silica_eV": -1.765, "slab_gap_eV": 3.904, "highest_filled_state_shares": {"O": 0.94, "Si": 0.03, "Hf": 0.0, "Zr": 0.02, "Pr": 0.01}, "lowest_empty_state_shares": {"O": 0.39, "Si": 0.0, "Hf": 0.61, "Zr": 0.0, "Pr": 0.0}, "threshold_shift_V": 0.085, "largest_force_left_eV_per_angstrom": 0.102, "dopants": {"Pr": {"effective_coordination_number": 4.82, "oxygen_bond_angstrom": 2.364, "share_of_its_oxygens_on_Si": 0.89, "share_of_its_oxygens_on_Hf": 0.11}, "Zr": {"effective_coordination_number": 5.17, "oxygen_bond_angstrom": 2.052, "share_of_its_oxygens_on_Si": 0.32, "share_of_its_oxygens_on_Hf": 0.64}}, "Si_O_Si_bridges": 39, "oxygens_on_one_Si": 18, "O_O_bonds": 0}, "structure_from_the_learned_potentials": {"cell_angstrom": [10.5, 10.5, 30.0], "elements": "O O Si O O Si O Si Si O O O Si O O O O O O O O O O Si O O O O O Si Si O Si Si O O O O Si O O O O Si Si O Si Si Si O O Si Si O Si O O O Si O O O Si O Si O O Si O O O Si O O Hf O O O Hf O Hf O O O O O O Hf O O Hf O O O O O Hf O Hf O Hf O Hf O Hf Hf O Hf Hf Hf O Hf O O Hf O O Hf O Hf O Hf O O O O O O O O Hf Hf O Hf O O O O Hf O Hf O O O O O Zr O Zr Zr O O Zr O O Zr O Pr O Zr Pr O O O O O O", "tags": "10111001000001111011110001100110010111100010001010000010110100100001101012122121121112211211112112221122221222212121212211221221111211122221121211111111111111111111111", "positions_angstrom": [[7.885, 8.685, 11.897], [4.267, 9.809, 9.085], [2.144, 1.505, 11.884], [9.953, 3.547, 13.759], [0.641, 2.122, 11.869], [1.011, 0.326, 7.038], [6.202, 9.382, 7.164], [7.995, 0.559, 16.82], [4.406, 6.244, 7.506], [1.91, 1.123, 5.936], [3.037, 5.492, 7.897], [6.726, 3.792, 5.477], [10.164, 8.204, 6.925], [1.302, 6.513, 9.999], [7.867, 1.41, 15.497], [4.592, 7.568, 16.982], [9.249, 3.927, 11.254], [7.624, 4.59, 7.895], [2.111, 9.041, 10.547], [8.785, 8.928, 14.219], [3.285, 2.535, 12.272], [2.769, 1.05, 10.379], [8.337, 10.475, 8.155], [10.288, 6.881, 9.466], [7.386, 8.302, 9.203], [2.062, 4.029, 9.69], [6.076, 10.12, 10.987], [5.408, 3.419, 7.758], [9.9, 5.67, 8.46], [2.127, 8.985, 12.182], [0.698, 10.337, 17.15], [10.489, 1.35, 7.743], [3.357, 1.663, 6.463], [2.03, 5.293, 10.753], [8.288, 2.269, 6.823], [1.11, 4.772, 12.011], [3.497, 5.786, 11.244], [3.149, 1.949, 14.803], [6.712, 8.634, 10.764], [9.252, 4.658, 5.973], [2.946, 2.609, 7.744], [0.332, 9.541, 6.312], [3.434, 8.123, 12.55], [2.288, 4.052, 8.072], [7.985, 3.82, 6.505], [8.599, 2.178, 9.459], [8.052, 2.999, 10.728], [4.647, 9.438, 7.544], [2.749, 10.135, 9.588], [0.233, 6.815, 6.29], [1.908, 10.267, 8.262], [6.268, 4.406, 8.748], [8.918, 1.454, 8.061], [4.84, 5.424, 6.14], [4.27, 0.795, 15.014], [10.433, 8.205, 8.539], [2.172, 0.057, 12.655], [6.629, 3.763, 10.196], [7.622, 9.087, 7.818], [9.423, 6.923, 10.805], [4.16, 0.255, 6.691], [5.475, 5.844, 8.715], [0.01, 3.593, 12.249], [4.175, 7.852, 7.297], [10.364, 5.351, 6.928], [8.543, 8.26, 6.765], [1.026, 4.237, 7.071], [4.395, 6.854, 12.142], [0.764, 8.33, 12.705], [4.233, 2.712, 5.547], [7.477, 2.081, 11.899], [5.255, 3.833, 6.162], [9.145, 4.301, 17.103], [6.733, 0.76, 24.463], [6.729, 2.387, 20.352], [6.736, 4.26, 24.473], [1.482, 0.758, 24.464], [8.105, 0.897, 20.801], [2.777, 9.5, 24.094], [5.536, 9.611, 18.908], [6.897, 5.774, 20.415], [9.503, 2.508, 22.704], [5.541, 0.729, 20.88], [1.268, 4.211, 15.925], [7.991, 3.937, 20.013], [9.174, 7.76, 24.516], [6.781, 6.006, 22.511], [8.109, 7.817, 15.744], [5.308, 2.454, 18.93], [6.778, 9.51, 22.506], [1.848, 6.018, 20.401], [0.424, 0.698, 20.883], [0.483, 7.826, 20.759], [5.982, 7.733, 20.737], [6.782, 2.516, 22.509], [0.549, 5.978, 18.837], [9.667, 4.438, 18.998], [1.53, 6.004, 22.511], [2.78, 2.504, 24.097], [6.734, 7.761, 24.465], [6.846, 9.667, 20.434], [0.384, 4.316, 20.837], [8.029, 9.506, 24.09], [4.25, 9.502, 22.704], [0.116, 0.758, 22.99], [8.03, 2.506, 24.094], [3.072, 7.856, 20.614], [8.03, 6.007, 24.096], [2.778, 6.002, 24.099], [0.115, 7.757, 22.99], [3.923, 7.754, 24.521], [4.274, 0.678, 18.592], [3.928, 4.252, 24.523], [5.398, 0.932, 13.843], [5.364, 7.754, 22.993], [1.732, 1.026, 17.057], [4.252, 6.004, 22.711], [9.482, 0.677, 19.373], [1.482, 7.754, 24.466], [0.119, 4.257, 22.994], [2.769, 2.858, 18.514], [1.899, 9.495, 20.355], [9.174, 0.754, 24.515], [9.501, 9.508, 22.698], [3.181, 6.068, 18.857], [3.922, 0.749, 24.517], [1.532, 2.514, 22.51], [9.404, 7.302, 17.096], [2.904, 4.218, 20.589], [2.859, 0.792, 20.134], [4.712, 6.027, 15.533], [5.369, 4.256, 22.998], [8.565, 9.202, 19.508], [1.646, 2.559, 20.311], [4.578, 1.033, 16.652], [4.255, 2.506, 22.71], [1.528, 9.505, 22.507], [9.178, 4.255, 24.517], [5.364, 0.754, 22.991], [8.631, 6.325, 19.666], [9.852, 7.706, 18.935], [1.485, 4.257, 24.472], [0.52, 9.689, 18.748], [9.502, 6.007, 22.707], [9.295, 6.37, 14.368], [3.736, 9.768, 14.968], [2.621, 2.905, 16.422], [7.677, 1.196, 18.326], [2.911, 8.503, 16.179], [4.256, 4.298, 18.969], [9.66, 0.409, 17.169], [7.446, 9.547, 16.58], [4.496, 7.701, 18.996], [5.632, 7.451, 11.213], [5.717, 5.887, 18.852], [9.974, 4.721, 15.372], [2.883, 6.825, 15.266], [7.637, 0.32, 13.511], [4.873, 6.122, 13.497], [9.441, 7.622, 12.719], [5.141, 1.657, 11.435], [3.067, 9.261, 18.382], [4.181, 4.358, 16.698], [5.596, 4.191, 20.863], [10.456, 2.502, 19.075], [0.959, 9.073, 16.241], [6.636, 6.562, 15.625]]}, "structure_after_r2SCAN": {"cell_angstrom": [10.5, 10.5, 30.0], "elements": "O O Si O O Si O Si Si O O O Si O O O O O O O O O O Si O O O O O Si Si O Si Si O O O O Si O O O O Si Si O Si Si Si O O Si Si O Si O O O Si O O O Si O Si O O Si O O O Si O O Hf O O O Hf O Hf O O O O O O Hf O O Hf O O O O O Hf O Hf O Hf O Hf O Hf Hf O Hf Hf Hf O Hf O O Hf O O Hf O Hf O Hf O O O O O O O O Hf Hf O Hf O O O O Hf O Hf O O O O O Zr O Zr Zr O O Zr O O Zr O Pr O Zr Pr O O O O O O", "tags": "10111001000001111011110001100110010111100010001010000010110100100001101012122121121112211211112112221122221222212121212211221221111211122221121211111111111111111111111", "positions_angstrom": [[7.933, 8.718, 11.881], [4.267, 9.809, 9.085], [2.223, 1.544, 11.847], [10.044, 3.522, 13.707], [0.71, 2.148, 11.783], [1.011, 0.326, 7.038], [6.202, 9.382, 7.164], [8.257, 0.537, 16.726], [4.406, 6.244, 7.506], [1.91, 1.123, 5.936], [3.037, 5.492, 7.897], [6.726, 3.792, 5.477], [10.164, 8.204, 6.925], [1.301, 6.536, 9.997], [8.091, 1.371, 15.402], [4.907, 7.582, 16.83], [9.319, 3.961, 11.201], [7.624, 4.59, 7.895], [2.149, 9.07, 10.539], [8.931, 8.932, 14.164], [3.335, 2.59, 12.249], [2.859, 1.079, 10.36], [8.337, 10.475, 8.155], [10.288, 6.881, 9.466], [7.386, 8.302, 9.203], [2.076, 4.048, 9.692], [6.163, 10.18, 10.929], [5.408, 3.419, 7.758], [9.9, 5.67, 8.46], [2.19, 9.024, 12.165], [0.977, 10.354, 16.977], [10.489, 1.35, 7.743], [3.357, 1.663, 6.463], [2.06, 5.327, 10.734], [8.288, 2.269, 6.823], [1.164, 4.808, 12.013], [3.522, 5.849, 11.199], [3.435, 1.966, 14.733], [6.754, 8.678, 10.743], [9.252, 4.658, 5.973], [2.946, 2.609, 7.744], [0.332, 9.541, 6.312], [3.491, 8.153, 12.544], [2.288, 4.052, 8.072], [7.985, 3.82, 6.505], [8.599, 2.178, 9.459], [8.101, 3.041, 10.711], [4.647, 9.438, 7.544], [2.769, 10.165, 9.576], [0.233, 6.815, 6.29], [1.908, 10.267, 8.262], [6.268, 4.406, 8.748], [8.918, 1.454, 8.061], [4.84, 5.424, 6.14], [4.524, 0.787, 14.928], [10.433, 8.205, 8.539], [2.219, 0.1, 12.635], [6.646, 3.764, 10.198], [7.622, 9.087, 7.818], [9.392, 6.903, 10.778], [4.16, 0.255, 6.691], [5.475, 5.844, 8.715], [0.081, 3.609, 12.19], [4.175, 7.852, 7.297], [10.364, 5.351, 6.928], [8.543, 8.26, 6.765], [1.026, 4.237, 7.071], [4.446, 6.896, 12.087], [0.823, 8.351, 12.645], [4.233, 2.712, 5.547], [7.564, 2.137, 11.904], [5.255, 3.833, 6.162], [9.39, 4.313, 17.02], [7.166, 0.766, 24.289], [7.127, 2.395, 20.152], [7.169, 4.265, 24.299], [1.915, 0.764, 24.289], [8.5, 0.906, 20.666], [3.21, 9.506, 23.92], [5.906, 9.591, 18.763], [7.278, 5.778, 20.24], [9.936, 2.514, 22.53], [5.932, 0.746, 20.69], [1.497, 4.24, 15.8], [8.372, 3.953, 19.854], [9.608, 7.766, 24.341], [7.214, 6.012, 22.337], [8.321, 7.804, 15.681], [5.679, 2.479, 18.749], [7.211, 9.516, 22.332], [2.245, 6.035, 20.228], [0.826, 0.695, 20.71], [0.889, 7.837, 20.588], [6.377, 7.736, 20.579], [7.215, 2.522, 22.335], [0.935, 5.996, 18.661], [10.045, 4.46, 18.865], [1.963, 6.01, 22.337], [3.213, 2.51, 23.923], [7.167, 7.767, 24.29], [7.238, 9.67, 20.261], [0.789, 4.336, 20.672], [8.462, 9.512, 23.916], [4.683, 9.508, 22.53], [0.549, 0.764, 22.816], [8.463, 2.512, 23.92], [3.474, 7.861, 20.461], [8.463, 6.012, 23.922], [3.212, 6.007, 23.925], [0.548, 7.762, 22.816], [4.356, 7.76, 24.347], [4.68, 0.685, 18.494], [4.361, 4.258, 24.349], [5.613, 0.953, 13.727], [5.797, 7.76, 22.819], [1.964, 1.078, 16.894], [4.685, 6.01, 22.536], [9.86, 0.689, 19.24], [1.915, 7.759, 24.292], [0.552, 4.263, 22.82], [3.12, 2.849, 18.372], [2.292, 9.502, 20.167], [9.608, 0.76, 24.34], [9.934, 9.514, 22.524], [3.555, 6.081, 18.693], [4.356, 0.754, 24.343], [1.965, 2.52, 22.336], [9.688, 7.294, 16.971], [3.3, 4.227, 20.421], [3.259, 0.807, 20.011], [4.954, 6.012, 15.404], [5.802, 4.262, 22.823], [8.959, 9.203, 19.384], [2.034, 2.568, 20.142], [4.908, 0.962, 16.537], [4.688, 2.512, 22.536], [1.961, 9.511, 22.333], [9.611, 4.261, 24.343], [5.797, 0.76, 22.817], [9.031, 6.335, 19.546], [10.226, 7.713, 18.774], [1.918, 4.262, 24.298], [0.875, 9.699, 18.576], [9.936, 6.013, 22.533], [9.481, 6.371, 14.295], [3.978, 9.772, 14.811], [2.85, 2.939, 16.304], [7.98, 1.189, 18.244], [3.208, 8.512, 16.068], [4.626, 4.304, 18.788], [9.928, 0.393, 17.044], [7.703, 9.52, 16.573], [4.875, 7.703, 18.842], [5.652, 7.519, 11.156], [6.098, 5.901, 18.678], [10.181, 4.732, 15.284], [3.118, 6.821, 15.202], [7.804, 0.322, 13.379], [5.016, 6.114, 13.377], [9.516, 7.616, 12.662], [5.242, 1.71, 11.436], [3.416, 9.289, 18.271], [4.456, 4.356, 16.572], [5.99, 4.196, 20.688], [10.818, 2.518, 18.934], [1.255, 9.089, 16.078], [6.881, 6.523, 15.476]]}, "notes_on_the_results": {"known_limit": "Where our DFT code holds a lanthanide's 4f shell in the core, it uses pslibrary's PAW files with an added f projector. That projector was set by agreement with VASP, so a repeat in VASP isn't wholly independent. "}, "run_times": ["melt and quench of 2 cells with the learned potential PET-MAD, 64 runs (167 atoms): 2,138 to 7,939 s each on 4 vCPUs (AMD EPYC, Intel Xeon).", "r²SCAN relaxation in our DFT code, 128 runs (167 atoms): 136 to 1,283 s each on 16 vCPUs (AMD EPYC, Intel Xeon).", "HSE06 single point in our DFT code, 4 runs (167 atoms): 531 to 1,352 s each on 16 vCPUs (AMD EPYC, Intel Xeon)."]}